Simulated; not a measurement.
{"guest": "F", "face": "C54-TiSi₂(111)", "about": "F on the face and between the atoms under it. That bears on whether it gathers at the face of a growing film of TiSi2, or is buried in it. The face was cut from the crystal with a = 4.81, b = 8.27, c = 8.54 Å, with Si outermost.", "coverage": "7 F atoms in the cell, or 10.3 on each nm². One goes under the face while the others stay on their sites.", "method": "Plane-wave PAW DFT in VASP 6.6.1, with its usual datasets at 450 eV. rev-vdW-DF2 made the structures, from the proposals of the learned potential PET-MAD. RPBE, BEEF-vdW and r²SCAN+rVV10 are single points on those, with all lengths scaled to each one's own lattice. The face is an ideal one, in a small cell with no other defect, and energies are electronic unless they say otherwise. The slab is Ti18Si36, 10.6 Å thick with its lowest 15 atoms held, in a cell of 0.68 nm² by 24.4 Å. Its k-mesh is 3×2 shifted for structures and 5×4 shifted for energies, which are extrapolated from a Gaussian smearing of 0.2 eV, and have a dipole correction. The slab's runs have no spin, and each state was tested for a magnet from one start in rev-vdW-DF2. As the clean slab relaxed, an atom moved by 1.07 Å from the ideal cut. Against rev-vdW-DF2's, lengths are +0.7% in RPBE, -0.1% in BEEF-vdW, -0.4% in r²SCAN+rVV10. A depth is measured from the surface that a ball of radius 4 Å traces as it rolls over the film's nuclei. An atom is on the face where that is negative, shallow down to 2.15 Å, and deep from there to 4.3 Å.", "search": "PET-MAD relaxed 64 layers on the lone atom's sites, and DFT 2 of them. The layer is the lowest whose atoms all stay apart and on the face. It was then lowered by 1 move of a single atom to a better site on the face. The atom that goes under is PET-MAD's most weakly bound, among those whose removal moves no other by over 0.9 Å, if there are any. PET-MAD relaxed 480 starts of that atom, on the face and under it, and found 67 minima that leave the other atoms on their sites. DFT relaxed the lowest few of each zone, and also started in up to three shallow holes where PET-MAD has no minimum. A zone's state is the lowest that ended there. Any structure in which whole planes of the film had slid was set aside, even if lower, since these values are for the unfaulted film. PET-MAD then tried 96 bands between near minima, and 48 pushes of the atom. A top is the highest saddle that DFT converged on the lowest route that was found between two states, and was followed down on both sides. A route may begin at any site on the face whose depth is less than −0.8 Å, since moves along the face are taken to be easier. A lower state or route may exist, and a hop this near the face needn't have the bulk's barrier. Last, as a test, each buried state with a film atom over 0.6 Å off its clean site was shaken at random, by about 0.08 Å an atom, and relaxed again. One such shake can miss an unstable state.", "known_errors": ["Our check against measurements, mostly quoted ones, had only lone atoms in pure metals, with no halogen and only two on a lattice site. It added the interstitials' zero-point energies. For the deepest H's energy against the enthalpy of solution in the bulk, in 14 cases (H), rev-vdW-DF2 was off by a mean 0.11 eV (24% of their mean size), and by 21% in the changes between them, which met our mark. The first figure is 42% in RPBE, 52% in BEEF-vdW and 23% in r²SCAN+rVV10. For the face's state against the deepest, beside the enthalpy of segregation, in 15 cases (C, S, Si and H), rev-vdW-DF2 was off by a mean 0.29 eV (23% of their mean size), and by 56% in the changes between them, which missed our mark. The first figure is 25% in RPBE, 25% in BEEF-vdW and 30% in r²SCAN+rVV10. Those on a lattice site were off by 0.70 eV (50%) and 0.75 eV (79%), against measurements that we had marked beforehand as weak.", "For the barriers against measured ones, most of which are of diffusion in the bulk and were set beside the inner hop's, in 15 cases (C, H, N and O), rev-vdW-DF2 was off by a mean 0.24 eV (18% of their mean size), and by 34% in the changes between them, which missed our mark. The first figure is 17% in RPBE, 19% in BEEF-vdW and 19% in r²SCAN+rVV10.", "In random samples, the differences between a case's states and tops moved by a mean 0.01 eV (1% of their mean size) and at most 0.10 eV, in 174 cases, with two more k-points each way in rev-vdW-DF2. Lone atoms' formation energies then moved by a mean 0.01 eV (1% of their mean size) and at most 0.14 eV, in 171 cases. The Bader charges' grid wasn't tested.", "Our DFT code, a second code with its own datasets, differed on the energies between states and tops by a mean 0.02 eV (1% of their mean size) and at most 0.14 eV, in 122 cases, and in r²SCAN+rVV10 by a mean 0.02 eV (1% of their mean size) and at most 0.15 eV, in 122 cases. It didn't repeat the formation energies.", "On lattice sites, a larger slab moved those differences in rev-vdW-DF2 by a mean 0.11 eV (13% of their mean size) and at most 0.53 eV, in 18 cases, and the formation energies by a mean 0.09 eV (5% of their mean size) and at most 0.59 eV, in 20 cases.", "Between the atoms, a larger slab moved those differences in rev-vdW-DF2 by a mean 0.08 eV (4% of their mean size) and at most 0.37 eV, in 9 cases, and the formation energies by a mean 0.05 eV (4% of their mean size) and at most 0.20 eV, in 9 cases.", "With three times the starts, on the same potential, 1 of 119 states and 1 of 15 tops were new or over 0.05 eV lower."], "states": {"on the face": {"mean_formation_energy_eV": {"from": "HF less ½ H2, in the gas", "rev-vdW-DF2": -1.34, "RPBE": -1.06, "BEEF-vdW": -1.28, "r²SCAN+rVV10": -1.46, "range": "0.40 eV, 31% of their mean size", "signs": "agree"}, "in_rev-vdW-DF2": {"depth_Å": -1.43, "height_over_the_clean_face's_outermost_atoms_Å": 0.9, "nearest_neighbours_Å": {"Si": [1.72], "Ti": [2.16]}, "nearest_other_guest_Å": 2.51, "bader_charge_e": -0.84, "largest_move_of_a_film_atom_Å": 1.63, "strain_energy_of_the_film_without_its_guests_on_the_structures_mesh_eV": 2.96, "wavenumbers_cm-1": "194 325 477", "it_and_its_neighbours_Å": "F 0.00 0.00 0.90; Si -1.68 -0.12 0.54; Ti 0.84 -0.74 -0.95; F -2.15 -0.83 1.90; F -3.77 -2.72 0.81; F 1.63 -2.93 1.80; F -3.55 3.55 0.77; F 1.87 3.11 1.79; F -2.01 1.50 0.96"}}, "shallow": {"in_rev-vdW-DF2": {"depth_Å": 1.82, "height_over_the_clean_face's_outermost_atoms_Å": -2.69, "nearest_neighbours_Å": {"Si": [1.87], "Ti": [2.06, 2.14]}, "nearest_other_guest_Å": 4.67, "bader_charge_e": -0.92, "largest_move_of_a_film_atom_Å": 2.16, "strain_energy_of_the_film_without_its_guests_on_the_structures_mesh_eV": 4.43, "wavenumbers_cm-1": "236 290 403", "it_and_its_neighbours_Å": "F 0.00 0.00 -2.69; Si -0.49 -0.63 -1.00; Ti 0.30 0.45 -4.68; Ti 1.89 0.48 -1.80; F -1.80 -2.78 2.12; F 0.39 4.45 0.91; F -1.83 4.00 1.90; F -3.53 1.78 0.86; F 1.90 1.20 1.84; F -2.31 -0.48 1.33"}}, "deep": {"in_rev-vdW-DF2": {"depth_Å": 2.47, "height_over_the_clean_face's_outermost_atoms_Å": -3.37, "nearest_neighbours_Å": {"Si": [1.85], "Ti": [2.06, 2.14]}, "nearest_other_guest_Å": 5.16, "bader_charge_e": -0.93, "largest_move_of_a_film_atom_Å": 1.83, "strain_energy_of_the_film_without_its_guests_on_the_structures_mesh_eV": 4.56, "wavenumbers_cm-1": "239 292 423", "it_and_its_neighbours_Å": "F 0.00 0.00 -3.37; Si 0.79 0.82 -4.83; Ti 0.18 -0.24 -1.33; Ti -1.65 -0.20 -4.72; F -3.53 -3.26 2.05; F -1.38 3.68 0.88; F -3.60 3.57 1.94; F 2.66 1.21 0.88; F 0.47 1.21 2.08; F -3.59 -0.98 1.05"}}}, "barriers": {"rates": "By transition-state theory for one atom, at kT/h over the highest in free energy of the top and the two states, with no tunnelling or count of equivalent paths. Only that atom vibrates, harmonically and as in rev-vdW-DF2, with modes under 50 cm⁻¹ raised to that. At a top it has the two modes across its own motion.", "°C": [200, 300, 400], "from the face to the shallow state": {"route": "PET-MAD's route has 5 saddles, of which DFT tried the highest 4. DFT tried the tops of 2 routes.", "inward": {"rev-vdW-DF2_zero_point_change_to_the_top_eV": -0.02, "rev-vdW-DF2_prefactor_at_300_°C_per_s": "7.2e+12"}, "outward": {"no_single_barrier_or_rate": "In rev-vdW-DF2 on the structures' mesh, the route passes a minimum 0.33 eV under this state, at a depth of 2.1 Å, from which it has to climb 0.69 eV. That minimum would hold the atom, and the top's height wouldn't give the time that this way takes.", "top_over_this_state_eV": {"rev-vdW-DF2": 0.39, "RPBE": 0.18, "BEEF-vdW": 0.2, "r²SCAN+rVV10": 0.34, "range": "0.21 eV, 76% of their mean size"}}, "top_in_rev-vdW-DF2": {"depth_Å": 0.29, "height_over_the_clean_face's_outermost_atoms_Å": -0.95, "nearest_neighbours_Å": {"Si": [1.97], "Ti": [2.02]}, "nearest_other_guest_Å": 3.92, "bader_charge_e": -0.89, "largest_move_of_a_film_atom_Å": 2.9, "strain_energy_of_the_film_without_its_guests_on_the_structures_mesh_eV": 5.72, "wavenumbers_cm-1": "202 394"}, "minima_on_its_two_sides_in_rev-vdW-DF2": {"outer": {"is": "on the face", "depth_Å": -1.43, "eV_against_the_top_on_the_structures_mesh": -4.12}, "inner": {"is": "with one of the film's atoms moved by over 1.5 Å", "depth_Å": 1.51, "eV_against_the_top_on_the_structures_mesh": -0.39}}}, "from the shallow state to the deep state": {"route": "PET-MAD's route has 3 saddles, of which DFT tried the highest 3. DFT tried the tops of 2 routes.", "inward": {"barrier_eV": {"rev-vdW-DF2": 0.4, "RPBE": 0.33, "BEEF-vdW": 0.35, "r²SCAN+rVV10": 0.4, "range": "0.07 eV, 19% of their mean size"}, "rev-vdW-DF2_zero_point_change_to_the_top_eV": -0.02, "rev-vdW-DF2_prefactor_at_300_°C_per_s": "6.0e+12", "log10_rate_constant_per_s": {"rev-vdW-DF2": [8.7, 9.4, 9.9], "RPBE": [9.4, 10.0, 10.5], "BEEF-vdW": [9.2, 9.8, 10.3], "r²SCAN+rVV10": [8.7, 9.4, 9.9], "range": [0.7, 0.6, 0.6]}}, "outward": {"barrier_eV": {"rev-vdW-DF2": 0.16, "RPBE": 0.17, "BEEF-vdW": 0.18, "r²SCAN+rVV10": 0.25, "range": "0.09 eV, 47% of their mean size"}, "rev-vdW-DF2_zero_point_change_to_the_top_eV": -0.02, "rev-vdW-DF2_prefactor_at_300_°C_per_s": "6.3e+12", "log10_rate_constant_per_s": {"rev-vdW-DF2": [11.3, 11.6, 11.8], "RPBE": [11.1, 11.4, 11.7], "BEEF-vdW": [11.0, 11.4, 11.6], "r²SCAN+rVV10": [10.3, 10.7, 11.1], "range": [1.0, 0.9, 0.7]}}, "top_in_rev-vdW-DF2": {"depth_Å": 2.19, "height_over_the_clean_face's_outermost_atoms_Å": -3.26, "nearest_neighbours_Å": {"Si": [2.01, 2.28], "Ti": [2.08, 2.12]}, "nearest_other_guest_Å": 5.32, "bader_charge_e": -0.92, "largest_move_of_a_film_atom_Å": 1.92, "strain_energy_of_the_film_without_its_guests_on_the_structures_mesh_eV": 4.69, "wavenumbers_cm-1": "250 395"}, "minima_on_its_two_sides_in_rev-vdW-DF2": {"outer": {"is": "with one of the film's atoms moved by over 1.5 Å", "depth_Å": 2.02, "eV_against_the_top_on_the_structures_mesh": -0.36}, "inner": {"is": "deep", "depth_Å": 2.48, "eV_against_the_top_on_the_structures_mesh": -0.15}}}}, "doubts": ["Some of these results are doubtful; see the notes after them."], "notes_on_the_results": {"doubts": ["The layer has rebuilt the face, with one of the film's atoms 1.6 Å off its clean site. The film's sites are counted from that form, and other such forms may be lower.", "The deep state isn't the lowest that was found. A structure with one of the film's atoms moved by over 1.5 Å lies 0.61 eV lower, in rev-vdW-DF2 on the structures' mesh, and such structures weren't sought for themselves.", "The top before the shallow state has a whole plane of the film shifted sideways by 0.4 Å, so its energy may depend on the slab's size."]}, "run_times": ["rev-vdW-DF2 single points on a crystal at several volumes in VASP (6 atoms): 784 s on 16 vCPUs (AMD EPYC).", "RPBE single points on a crystal at several volumes in VASP (6 atoms): 281 s on 16 vCPUs (AMD EPYC).", "BEEF-vdW single points on a crystal at several volumes in VASP (6 atoms): 917 s on 16 vCPUs (AMD EPYC).", "r²SCAN+rVV10 single points on a crystal at several volumes in VASP (6 atoms): 1,004 s on 16 vCPUs (AMD EPYC).", "a search with the learned potential PET-MAD, 11 runs (54 to 61 atoms): 18 to 5,574 s each on 16 vCPUs (AMD EPYC, Intel Xeon).", "rev-vdW-DF2 relaxation of a slab in VASP, with the learned potential PET-MAD choosing the steps, 26 runs (54 to 61 atoms): 334 to 2,649 s each on 16 vCPUs (AMD EPYC, Intel Xeon).", "rev-vdW-DF2 single point on a slab in VASP, with Bader's charges by critic2, 7 runs (54 to 61 atoms): 620 to 1,220 s each on 16 vCPUs (AMD EPYC, Intel Xeon).", "RPBE, BEEF-vdW and r²SCAN+rVV10 single points on a slab in VASP, 6 runs (54 to 61 atoms): 1,650 to 3,961 s each on 16 vCPUs (AMD EPYC).", "rev-vdW-DF2 test for spin in VASP (54 atoms): 1,102 s on 16 vCPUs (AMD EPYC).", "rev-vdW-DF2 test for spin, force constants of a guest, and single point without it in VASP, 5 runs (61 atoms): 1,249 to 2,575 s each on 16 vCPUs (AMD EPYC).", "rev-vdW-DF2 search for a saddle in VASP, with the learned potential PET-MAD choosing the steps, 9 runs (61 atoms): 879 to 1,483 s each on 16 vCPUs (AMD EPYC, Intel Xeon).", "rev-vdW-DF2 relaxations from a saddle's two sides in VASP, with the learned potential PET-MAD choosing the steps, 2 runs (61 atoms): 1,482 to 2,968 s each on 16 vCPUs (AMD EPYC, Intel Xeon).", "rev-vdW-DF2 relaxation of a molecule, and its single points in four functionals, in VASP, 2 runs (2 atoms): 132 to 278 s each on 16 vCPUs (AMD EPYC, Intel Xeon)."]}